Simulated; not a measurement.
{"formula": "YAuS2", "space_group": "C2/c", "property": "relaxed structure and formation energy", "method": {"name": "r²SCAN+rVV10", "program": "our DFT code"}, "notes": ["A learned potential took the relaxation's first steps, and DFT finished it. No distortion of lower symmetry was looked for, except any that an order of spins or orbitals brings, so the crystal may be unstable against one.", "The values with spin–orbit coupling rest on a further run, with no atom moved. All the others leave it out. In our tests on six compounds, our DFT code and VASP differed by 0.01 eV per atom on average in the coupling's effect on the formation energy.", "The hull is built from a list of measured and predicted phases of these elements, in the same method. Most of those were relaxed by a learned potential and then loosely by DFT, which in a few left the potential's cell as it was.", "In our tests the cohesive energies of 22 transition metals missed by 0.4 eV per atom on average, and a compound carries its elements' errors in proportion.", "The formation energy is relative to hcp Y (ferromagnetic in r²SCAN+rVV10, unlike the real metal; the moments lower that metal by about 40 meV per Y atom), fcc Au and orthorhombic S₈.", "The gap in r²SCAN+rVV10 is typically 20 to 30% too narrow, by our tests.", "With spin–orbit coupling a gap in r²SCAN+rVV10 is usually too narrow, so it needn't be nearer the real one than the gap without."], "structure": {"cell": {"a": 13.744, "b": 4.064, "c": 7.145, "beta": 101.89}, "sites": [["Y", "4c", 0.25, 0.25, 0], ["Au", "4a", 0, 0, 0], ["S", "8f", 0.1473, 0.2532, 0.6308]], "relaxed_in": "r²SCAN+rVV10", "before_relaxation": {"source": "a calculated one from the Alexandria database", "space_group": "C2/c", "cell": {"a": 14.198, "b": 4.13, "c": 7.234, "beta": 105.26}, "sites": [["Y", "4c", 0.25, 0.25, 0], ["Au", "4a", 0, 0, 0], ["S", "8f", 0.1501, 0.2485, 0.6186]]}}, "values": {"formation_energy_eV_per_atom": -1.474, "energy_above_hull_meV_per_atom": 65, "cohesive_energy_eV_per_atom": 5.05, "band_gap_eV": 1.64, "gap_is_direct": false, "least_direct_gap_eV": 1.95, "density_g_per_cm3": 5.95, "volume_Å3_per_atom": 24.41, "magnetic_order": "none", "formation_energy_with_spin_orbit_eV_per_atom": -1.461, "band_gap_with_spin_orbit_eV": 1.54, "least_direct_gap_with_spin_orbit_eV": 1.83, "dimensions_of_bonding": 3, "is_polar": false, "nearest_neighbours_Å": {"Au–S": 2.29, "Y–S": 2.72}, "neighbours": {"Y": "6 S (2 at 2.72, 2 at 2.74 and 2 at 2.75 Å) [YS₆ octahedron, angles 82 to 98°]", "Au": "2 S at 2.29 Å (180° apart)", "S": "1 Au at 2.29 Å and 3 Y (1 at 2.72, 1 at 2.74 and 1 at 2.75 Å)"}, "shortest_distances_of_other_pairs_Å": {"Au–Au": 3.57, "Y–Au": 3.58}, "lowest_mixture_of_other_formulas": [{"formula": "Y2S3", "space_group": "Pnma", "share_of_atoms": 0.625, "formation_energy_eV_per_atom": -2.427, "structure_is_from": "the Materials Project"}, {"formula": "AuS", "space_group": "C2/m", "share_of_atoms": 0.25, "formation_energy_eV_per_atom": -0.089, "structure_is_from": "our own calculations"}, {"formula": "Au", "share_of_atoms": 0.125}], "energy_above_that_mixture_meV_per_atom": 65}, "notes_on_the_results": {"notes": ["Through its 6 S, Y shares edges with 6 Y. That count leaves out Au.", "Another structure of this formula, one built by analogy with a form of YCuS₂, in space group Pnma, lies 24 meV per atom below the crystal. That structure has a formation energy of −1.498 eV per atom and 23.5 Å³ per atom, and is listed with 16 atoms in its primitive cell. On its own mesh of k-points, that structure's gap is 2.4 eV in r²SCAN+rVV10.", "The Y₂S₃ in the mixture lies 10 meV per atom below a measured form, which is in space group P2_1/m (COD 4030479).", "No moments survive from a start with parallel spins.", "The band gap is indirect, from the zone-boundary point k = (1, 0, 0) to the zone-boundary point k = (0.5, 0.5, −0.5). The least direct gap lies at the zone-boundary point k = (1, 0, 0). Here k is in the reciprocal axes of the conventional cell."], "on_the_method": {"known_error": "On compounds with a large volume per atom in our tests, it missed measured formation enthalpies by 0.06 eV per atom and volumes by 1.7% on average. Its competing phases and elements may have used any of our builds. Put on one zero, their energies agreed within 0.13 meV per atom in nine of ten, but about one magnetic run in fifty ended in another state."}}, "run_times": {"relaxation_and_ground_state": ["The learned potential PET-MAD, first guess at the structure, which DFT may not use (8 atoms): 16 s on 4 vCPUs (AMD EPYC).", "Our DFT code, r²SCAN+rVV10 single point, 3 runs (8 atoms): from 8 s (36 k-points) to 23 s (225 k-points) on 4 vCPUs (Intel Xeon), summing to 42 s.", "Our DFT code, r²SCAN+rVV10 relaxation (8 atoms, 60 k-points, 6 steps): 7 s on 16 vCPUs (Intel Xeon).", "Our DFT code, r²SCAN+rVV10 single point with band energies (8 atoms, 60 k-points, bands at 110 k-points): 10 s on 16 vCPUs (Intel Xeon).", "Our DFT code, r²SCAN+rVV10 single point with band energies (8 atoms, 60 k-points, bands at 39 k-points): 20 s on 4 vCPUs (Intel Xeon).", "Our DFT code, r²SCAN+rVV10+SOC single point with band energies, 2 runs (8 atoms, 36 k-points): 9 s (bands at 10 k-points) and 9 s (with a search for the band edges over many further k-points) on 16 vCPUs (Intel Xeon).", "Together these used 15 vCPU-minutes."]}}